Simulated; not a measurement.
{"formula": "Rh2CoAl", "space_group": "Fm-3m", "property": "relaxed structure and formation energy", "method": {"name": "r²SCAN", "program": "dft", "known_error": "On magnetic metals in our tests, it missed measured formation enthalpies by 0.08 eV per atom and volumes by 2% on average. Its competing phases and elements may have used any of our builds. Put on one zero, their energies agreed within 0.13 meV per atom in nine of ten, but about one magnetic run in fifty ended in another state."}, "notes": ["A learned potential took the relaxation's first steps, and DFT finished it. No distortion of lower symmetry was looked for, except any that an order of spins or orbitals brings, so the crystal may be unstable against one.", "The hull is built from a list of measured and predicted phases of these elements, in the same method. Most of those were relaxed by a learned potential and then loosely by DFT, which in a few left the potential's cell as it was.", "In our tests the cohesive energies of 22 transition metals missed by 0.4 eV per atom on average, and a compound carries its elements' errors in proportion.", "The states at the Fermi level are averaged over about 0.1 eV.", "Our list of phases has no other structure of this formula, so none was compared.", "r²SCAN puts the magnetic metals Cr, Fe and Co too low in energy beside many of their compounds, so one that has been made can seem unstable, most of all where that element is among its competing phases. In our tests, the formation energies of CoSb, Co₂P, Zr₂Co, HfCo₂, FeGe, FeSi and Cr₃Si lay about 0.1 to 0.2 eV per atom above measured ones, but those of Pt's alloys with Cr or Fe (CrPt₃, FePt, FePt₃ and Fe₃Pt) lay about as far below.", "r²SCAN can give a metal moments that are too large, or that the real one lacks, and can choose the wrong order."], "caution": "Some of these results are doubtful; see the notes after them.", "values": {"formation_energy_eV_per_atom": -0.56, "energy_above_hull_meV_per_atom": 37, "cohesive_energy_eV_per_atom": 5.36, "band_gap_eV": 0.0, "states_at_fermi_level_per_eV_per_atom": 0.41, "unenhanced_sommerfeld_coefficient_mJ_per_K2_per_mol_of_atoms": 0.97, "density_g_per_cm3": 9.25, "volume_Å3_per_atom": 13.1, "magnetic_order": "ferromagnetic", "kind_of_order_is_decided_in_this_method": true, "net_moment_μB_per_formula_unit": 3.13, "dimensions_of_bonding": 3, "is_polar": false, "nearest_neighbours_Å": {"Rh–Al": 2.57, "Rh–Co": 2.57}, "neighbours": {"Rh": "4 Co at 2.57 Å, 4 Al at 2.57 Å and 6 Rh at 2.97 Å", "Co": "8 Rh at 2.57 Å and 6 Al at 2.97 Å", "Al": "8 Rh at 2.57 Å and 6 Co at 2.97 Å"}, "lowest_mixture_of_other_formulas": [{"formula": "RhAl", "space_group": "Pm-3m", "share_of_atoms": 0.5, "formation_energy_eV_per_atom": -1.167, "structure_is_from": "the Materials Project"}, {"formula": "Co7Rh6", "space_group": "R-3m", "share_of_atoms": 0.464, "formation_energy_eV_per_atom": -0.029, "structure_is_from": "our own calculations"}, {"formula": "Rh", "share_of_atoms": 0.036}], "energy_above_that_mixture_meV_per_atom": 37}, "structure": {"cell": {"a": 5.939}, "sites": [["Rh", "8c", 0.25, 0.25, 0.25], ["Co", "4a", 0, 0, 0], ["Al", "4b", 0.5, 0.5, 0.5]], "relaxed_in": "r²SCAN", "before_relaxation": {"source": "a calculated one from the Alexandria database", "space_group": "Fm-3m", "cell": {"a": 5.972}, "sites": [["Rh", "8c", 0.25, 0.25, 0.25], ["Co", "4a", 0, 0, 0], ["Al", "4b", 0.5, 0.5, 0.5]]}}, "notes_on_the_results": {"notes": ["The formation energy is relative to fcc Rh, ferromagnetic fcc Co (lower in r²SCAN than its usual form) and fcc Al.", "The relaxed crystal is itself among the listed phases, one built by analogy with a form of Rh₂FeAl.", "In its magnetic order, a distortion strains the crystal by up to 1.3%, which is averaged out in the structure that is given.", "The search for the ground state has two passes, and its times and messages cover both. That descent is used where it ends clearly lower. The competing phases had no such descent, so a magnetic one may have a lower state too, which would raise the crystal against it.", "The filling of the orbitals can lower the symmetry, and so split sites and k-points that would be equivalent. The space group, polarity and names of k-points here are those of the structure with any slight distortion averaged out. To within 0.01 Å, the relaxed atoms themselves have the space group I4/mmm."]}, "run_times": {"relaxation_and_ground_state": ["The learned potential PET-OMat, first guess at the structure, which DFT may not use (4 atoms): 10 s on 4 vCPUs (AMD EPYC).", "r²SCAN single point, 9 runs (spin-polarised): from 4 s (4 atoms, 6×6×6 k-mesh) to 67 s (16 atoms, 144 k-points, light settings) on 4 vCPUs, summing to 2.1 min.", "r²SCAN relaxation, 4 runs (4 atoms, spin-polarised): from 14 s (9×9×9 k-mesh, 4 steps) to 4.7 min (16×16×16 k-mesh, 7 steps) on 4 vCPUs, summing to 7.8 min.", "r²SCAN relaxation (4 atoms, 16×16×16 k-mesh, spin-polarised, 4 steps): 25 s on 16 vCPUs (AMD EPYC).", "r²SCAN single point, 5 runs: from 5 s (4 atoms, 9×9×9 k-mesh, light settings) to 43 s (16 atoms, 216 k-points, spin-polarised, light settings) on 4 vCPUs (AMD EPYC), summing to 1.8 min.", "r²SCAN single point (16 atoms, 256 k-points, spin-polarised, light settings): 10 s on 16 vCPUs (AMD EPYC).", "r²SCAN relaxation (8 atoms, 392 k-points, spin-polarised, 5 steps): 11 s on 16 vCPUs (AMD EPYC).", "r²SCAN search for the lowest filling of the orbitals, 5 runs (spin-polarised): from 16 s (4 atoms, 6×6×6 k-mesh) to 2.1 min (16 atoms, 144 k-points, light settings) on 4 vCPUs (Intel Xeon), summing to 3.5 min.", "r²SCAN relaxation, 8 runs (spin-polarised): from 17 s (4 atoms, 9×9×9 k-mesh, 5 steps) to 4.1 min (8 atoms, 864 k-points, 11 steps) on 4 vCPUs (Intel Xeon), summing to 13 min.", "r²SCAN single point, 9 runs: from 4 s (4 atoms, 600 k-points, light settings) to 2.1 min (16 atoms, 432 k-points, spin-polarised) on 4 vCPUs (Intel Xeon), summing to 5.0 min.", "r²SCAN single point with band energies (4 atoms, 16×16×16 k-mesh, bands at 349 k-points, spin-polarised): 84 s on 4 vCPUs (Intel Xeon).", "r²SCAN search for the lowest filling of the orbitals with band energies (4 atoms, 16×16×16 k-mesh, bands at 349 k-points, spin-polarised): 1.8 min on 4 vCPUs (Intel Xeon).", "Together these used 2.6 vCPU-hours."]}}